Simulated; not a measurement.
{"formula": "PdTi6N4", "space_group": "Cmcm", "property": "plasma frequency and Fermi velocity", "method": {"name": "r²SCAN", "program": "The DFT code and BoltzTraP2 26.3.1", "known_error": "In our tests on 28 metals, its plasma frequencies missed the measured ones by 13% in the median and were mostly too high, most of all in the magnets Fe and FeSn, at 1.7 and 2.6 times the measured."}, "notes": ["BoltzTraP2 interpolated the bands from 404 irreducible k-points. The sums over the Fermi surface are at 300 K, without spin–orbit coupling. The plasma frequency is Drude's, unscreened. All electrons are taken to have one mean free path λ, which isn't calculated. Correlations that make electrons heavier are left out."], "values": {"plasma_frequency_eV": 2.78, "rms_fermi_velocity_1e5_m_per_s": 2.79, "resistivity_times_mean_free_path_1e-16_ohm_m2": 19.8, "lowest_plasma_frequency_eV": 1.9, "highest_plasma_frequency_eV": 3.51, "resistivity_times_mean_free_path_along_best_axis_1e-16_ohm_m2": 13.1, "resistivity_times_mean_free_path_along_worst_axis_1e-16_ohm_m2": 38.2}, "structure": {"cell": {"a": 3.037, "b": 10.279, "c": 16.011}, "sites": [["Pd", "4c", 0, 0.1629, 0.25], ["Ti", "4a", 0, 0, 0], ["Ti", "4c", 0, 0.8599, 0.25], ["Ti", "8f", 0, 0.2785, 0.0777], ["Ti", "8f", 0, 0.4645, 0.6468], ["N", "8f", 0, 0.0932, 0.6203], ["N", "8f", 0, 0.3627, 0.5392]], "relaxed_in": "r²SCAN", "starting_structure": "a calculated one from the Alexandria database"}, "ground_state": {"method": "r²SCAN", "program": "dft", "energy_above_hull_meV_per_atom": 29, "magnetic_order": "none"}, "notes_on_the_results": {"notes": ["The plasma frequency is 3.51 eV along a, 2.69 along b and 1.90 along c, with a root mean square of 2.78. On their own k-mesh, these sums have 0.43 states per eV and atom at the Fermi level.", "The resistivity times λ is 13.1 × 10⁻¹⁶ Ω m² along a, 20.5 along b and 38.2 along c, with a harmonic mean of 19.8."]}, "run_times": {"this_property": ["r²SCAN single point with band energies, 5 runs (22 atoms, 216 k-points): from 20 s (bands at 72 k-points) to 65 s (bands at 320 k-points) on 16 vCPUs, summing to 3.6 min.", "BoltzTraP2, band interpolation and Boltzmann transport, 3 runs (22 atoms, 12 bands): from 3 s (72 irreducible k-points) to 4 s (404 irreducible k-points) on 4 vCPUs (AMD EPYC), summing to 10 s.", "Together these used 58 vCPU-minutes."]}}